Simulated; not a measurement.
{"formula": "Ca2Ta2O7", "space_group": "C2/m", "property": "point defect", "of": {"defect": "Ta on Ca's site"}, "method": {"name": "r²SCAN supercell at one k-point, searched from several starting structures in PBEsol, relaxed in VASP, given its energies by single points in our DFT code, corrected for its size, and set against HSE06's band edges", "program": "VASP 6.6.1 for the supercells' structures, with our DFT code for their energies, our DFT code for the band edges and the permittivity, and pydefect 0.10.1 for the correction", "known_error": "This sort of defect wasn't checked systematically, but donors' levels deeper than 0.1 eV were 0.4 eV from measured ones on average, and anion vacancies' 0.6 eV; formation energies were 0.5 eV off for Schottky and Frenkel pairs, nearly all in halides, and a like calculation of neutral oxygen vacancies was 0.8 eV off. All those tests but the oxygen vacancies' had VASP's energies for the supercells, and not our DFT code's. The cells weren't relaxed again in our DFT code, which would usually change the energies only slightly. A capture's relaxation and emission peak are more sensitive to that."}, "notes": ["Charges from +3 to −1 were calculated, in a supercell of 66 atoms whose images lie 9.7 Å apart. There, at one mean-value k-point, away from Γ, VASP relaxed 23 defect structures with PBEsol, and then, with r²SCAN, the best at each charge that the defect held. A relaxation stops, often at its first step in the second functional, once it is predicted to gain under 4 meV more in the first or 8 meV in the second, and that gain is counted. One that runs out of steps may have up to 50 meV left. The size correction (after Kumagai and Oba) uses a static permittivity of 6.7 to 14.2 by axis.", "Where Ta has a partly filled d or f shell, its levels are less sure, since r²SCAN misplaces such a shell.", "The remaining notes are on the crystal's structure and ground state.", "In a wide-gap oxide of Ti, V, Nb, Ta, Mo or W, the gap in r²SCAN is typically 0 to 15% below the measured edge of absorption, by our tests."], "caution": "Some of these results are doubtful; see the notes after them.", "values": {"host_band_gap_eV": 6.25, "stable_charges": [3, 2, 1, 0, -1], "transition_levels": [{"charges": "+3/+2", "above_valence_band_eV": 3.91, "below_conduction_band_eV": 2.34}, {"charges": "+2/+1", "above_valence_band_eV": 4.97, "below_conduction_band_eV": 1.28}, {"charges": "+1/0", "above_valence_band_eV": 5.0, "below_conduction_band_eV": 1.25}, {"charges": "0/-1", "above_valence_band_eV": 5.16, "below_conduction_band_eV": 1.09}], "formation_energy_with_fermi_level_at_valence_band_top_eV": {"+3": -10.32, "+2": -6.41, "+1": -1.44, "0": 3.57, "-1": 8.73}, "formation_energy_with_fermi_level_in_mid_gap_eV": -0.94, "growth_for_these_energies": {"favours_the_defect": "most", "chemical_potentials_from_elements_at_0_K_eV": {"Ta": 0.0, "Ca": -2.35}, "in_equilibrium_with": ["the phases into which the crystal would decompose, in its place", "elemental Ta", "solid Ca₅Ta₄O₁₅ (structure by analogy)", "solid CaTa₂O₆ from the Materials Project"]}, "opposite_growth": {"chemical_potentials_from_elements_at_0_K_eV": {"Ta": -8.61, "Ca": -5.79}, "in_equilibrium_with": ["the phases into which the crystal would decompose, in its place", "O₂ gas at 1000 K and 1 bar", "solid Ca₅Ta₄O₁₅ (structure by analogy)", "solid CaTa₂O₆ from the Materials Project"], "adds_to_formation_energy_eV": 5.17}, "unpaired_electrons": {"+3": 0, "+2": 1, "+1": 2, "0": 1, "-1": 0}, "capture_of_a_carrier": {"charge_before": 2, "captures": "hole", "zero_phonon_line_eV": 3.91, "relaxation_energy_eV": null, "mean_phonon_energy_meV": null, "huang_rhys_factor": null, "classical_barrier_to_nonradiative_capture_eV": null, "emission_peak_if_radiative_eV": null, "emission_width_at_300_K_eV": null}}, "structure": {"cell": {"a": 6.709, "b": 9.698, "c": 5.514, "beta": 100.68}, "sites": [["Ca", "4g", 0, 0.3122, 0], ["Ta", "4i", 0.255, 0, 0.3906], ["O", "2c", 0, 0, 0.5], ["O", "4i", 0.4345, 0, 0.707], ["O", "8j", 0.2265, 0.1588, 0.2055]], "relaxed_in": "r²SCAN", "starting_structure": "a calculated one from the Alexandria database"}, "ground_state": {"method": "r²SCAN", "program": "our DFT code", "energy_above_hull_meV_per_atom": 58, "magnetic_order": "none"}, "notes_on_the_results": {"notes": ["Aligned by the mean electrostatic potential, HSE06's valence-band top lies 0.72 eV below r²SCAN's, and its conduction-band bottom 0.41 eV above r²SCAN's, whose gap is 5.12 eV with the supercell's settings. These values leave out spin–orbit coupling, which narrows the ground state's gap by 0.05 eV. Unless it is said below, a deep level stays put while those edges move, so its depth changes by that edge's shift.", "The formation energies and levels are from single points in our DFT code with r²SCAN, at the same k-point, on the structures that VASP relaxed: the perfect cell's and the defect's at charges of +3, +2, +1, 0 and −1. The elements' energies are our DFT code's too, as the chemical potentials are. The structures, the spins, the orbitals that decide which states count and the relaxation that follows a capture are VASP's. So are r²SCAN's own gap and band edges above, and the energy by which the perfect crystal traps a carrier, which therefore compares only roughly with the energies here.", "At a charge of +3, it has 6 O at 1.95 to 2.06 Å, where Ca had 6 O at 2.27 to 2.42 Å. At a charge of +2, with one unpaired electron and 83% of the atoms' spin on one Ta, it has 6 O at 2.01 to 2.19 Å, where Ca had 6 O at 2.27 to 2.42 Å. At a charge of +1, with two unpaired electrons and 51% of the atoms' spin on one Ta, it has 6 O at 1.97 to 2.24 Å, where Ca had 6 O at 2.27 to 2.42 Å. At a charge of 0, with one unpaired electron and 66% of the atoms' spin on one Ta, it has 6 O at 2.00 to 2.34 Å, where Ca had 6 O at 2.27 to 2.42 Å, and lies 0.4 Å off the site. At a charge of −1, it has 6 O at 1.98 to 2.37 Å, where Ca had 6 O at 2.27 to 2.42 Å, and lies 0.4 Å off the site.", "These energies put the crystal 49 meV per atom above its competing phases of other formulas, so it is taken as level with them, which narrows the chemical potentials' range or fixes them.", "At a charge of +2 the defect can capture a hole from the valence-band top, which frees 3.91 eV. The energy that the atoms then give to phonons is too sensitive to the small forces that were left on the initial structure, so it isn't given, and nor is what follows from it. Any error in HSE06's gap passes into these energies. Transitions within Ta's own d or f shells weren't calculated. The hole is taken from its band's edge, though by this method it first traps itself in this crystal, by 0.75 eV, which would lower the zero-phonon line by as much.", "O₂ is taken as no richer than at 1000 K and 1 bar, and all else is at 0 K. With the Fermi level less than 3.44 eV above the valence-band top its energy is below zero, so it would form until it had pushed the Fermi level back.", "The size correction reaches 1.6 eV, so the energy at a charge of +3 is less sure. The charges +1 and 0 are stable by 0.08 eV at most, which is within this method's error, so they may not all be stable. Each charge's spin was chosen at a k-point that splits degenerate levels, and in PBEsol unless another came close there, so a higher one may be the true one. Only the nearest neighbours are listed, so longer bonds may be left out. In such a compound of Ta, HSE06's gap may be too wide as well as too narrow, and the levels' depths err with it. The edges' error also passes into the formation energies of charged states, and of those with a shallow or localised carrier.", "The remaining notes are on the crystal's structure and ground state.", "The crystal lies 58 meV per atom above another structure of this formula, one built by analogy with a form of Ca₂Nb₂O₇, in space group P2_1.", "Another structure of this formula, a measured one (COD 1001177) in space group Fd-3m, lies 42 meV per atom below the crystal."]}, "run_times": {"this_property": ["Our DFT code, r²SCAN single point (11 atoms, 60 k-points): 6 s on 4 vCPUs (AMD EPYC).", "Our DFT code, HSE06 single point with band energies (11 atoms, 30 k-points, bands at 7 k-points): 57 s on 16 vCPUs (AMD EPYC).", "Our DFT code, r²SCAN single point with band energies (11 atoms, 135 k-points, bands at 4 k-points): 7 s on 4 vCPUs (AMD EPYC).", "Our DFT code, r²SCAN DFPT Γ-point phonons, permittivity and Born charges with their ground state (11 atoms, 60 k-points, further k-points of its own for the field's response): 20 s on 16 vCPUs (AMD EPYC).", "pydefect, finite-size charge corrections, 24 runs: 2 to 3 s each on 4 vCPUs, summing to 66 s.", "Our DFT code, r²SCAN single point, 6 runs (66 atoms, 1 k-point): from 39 s to 1.9 min (spin-polarised, charged cell) on 4 vCPUs (Intel Xeon), summing to 7.4 min.", "Its runs, timed or not, include those on the perfect crystal, and any on an element, but not those behind its hull of competing phases."]}}